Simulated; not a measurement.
{"formula": "BiInS2", "space_group": "R-3m", "property": "Bader charges", "method": {"name": "r²SCAN+rVV10, with Bader's analysis of the density", "program": "our DFT code", "known_error": "In our tests on over 100 crystals, our DFT code's and VASP's mean charges of an element differed by 0.01 e in the median, and by about 0.3 e at most, in perchlorates, where our DFT code's match a calculation with all the electrons."}, "notes": ["A Bader charge is not an oxidation state: in a salt it's usually smaller, and in an alloy it also counts how the atoms share the space.", "Our own script averages the atoms' charges, and gives any maximum of the density on a bond between two like atoms of a non-metal or metalloid to those atoms.", "Electrons between the atoms, as in an electride, count as an atom's unless the density has a maximum there.", "The values leave out spin–orbit coupling."], "structure": {"cell": {"a": 3.726, "c": 25.308}, "sites": [["Bi", "3a", 0, 0, 0], ["In", "3b", 0, 0, 0.5], ["S", "6c", 0, 0, 0.109]], "relaxed_in": "r²SCAN+rVV10", "starting_structure": "a calculated one from the Alexandria database"}, "values": {"mean_charges_e": {"Bi": 0.51, "In": 1.44, "S": -0.98}, "mean_basin_volumes_Å3": {"Bi": 34.3, "In": 14.5, "S": 26.3}}, "ground_state": {"method": "r²SCAN+rVV10", "program": "our DFT code", "energy_above_hull_meV_per_atom": 30, "magnetic_order": "none"}, "run_times": {"this_property": ["Our DFT code, r²SCAN+rVV10 single point with Bader charges (4 atoms, 2,700 k-points): 21 s on 4 vCPUs (AMD EPYC)."]}}